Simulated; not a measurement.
{"formula": "LiMnP2S6", "space_group": "C2", "property": "electric field gradients and quadrupole couplings", "method": {"name": "r²SCAN+rVV10", "program": "dft", "known_error": "In our tests on 74 crystals, none a known magnet or with a U, 83 quadrupole couplings lay typically 10% from the measured ones, but small ones can be far off, and in four salts with nearly degenerate d orbitals Fe's Mössbauer splittings were mostly 1.6 to 3 times too large."}, "notes": ["The gradients are for atoms at rest. Vzz is the tensor's principal value of largest size. A coupling is the size of eQVzz/h, for the isotope's tabulated quadrupole moment Q (Stone, IAEA, INDC(NDS)-0833, 2021). A site's number counts its element's sites in the structure's order.", "The gradients are those of the magnetic state, whose order, uneven filling of the orbitals or slight distortion can give a site a gradient or an asymmetry that the structure's symmetry forbids. Where it makes a site's atoms differ, the largest is given. An NQR line leaves out the hyperfine field of that order, which would split it.", "The remaining notes are on the crystal's structure and ground state.", "r²SCAN+rVV10 can choose the wrong magnetic order, or give one to a crystal that really has none."], "caution": "The crystal's structure or ground state is in some doubt; see the notes after the results.", "structure": {"cell": {"a": 5.895, "b": 10.447, "c": 6.692, "beta": 105.3}, "sites": [["Li", "2a", 0, 0, 0], ["Mn", "2a", 0, 0.6736, 0], ["P", "4c", 0.0572, 0.3366, 0.1686], ["S", "4c", 0.2321, 0.5013, 0.252], ["S", "4c", 0.2391, 0.6737, 0.7642], ["S", "4c", 0.2528, 0.8223, 0.2539]], "relaxed_in": "r²SCAN+rVV10", "starting_structure": "a calculated one, made by putting other elements into a structure from the Materials Project or the Crystallography Open Database and relaxing it with the learned potential PET-OMat"}, "values": {"sites": {"Li": {"Vzz_1e21_V_per_m2": -0.041, "asymmetry": 0.36, "isotope": "7Li", "quadrupole_coupling_size_MHz": 0.04, "highest_NQR_line_MHz": 0.02}, "Mn": {"Vzz_1e21_V_per_m2": 3.38, "asymmetry": 0.21, "Vzz_axis": "at 12° to its shortest bond (to S)", "isotope": "55Mn", "quadrupole_coupling_size_MHz": 27.0, "highest_NQR_line_MHz": 8.02}, "P": {"Vzz_1e21_V_per_m2": 1.37, "asymmetry": 0.77}, "S1": {"Vzz_1e21_V_per_m2": 17.6, "asymmetry": 0.3, "isotope": "33S", "quadrupole_coupling_size_MHz": 29.6, "highest_NQR_line_MHz": 15.0}, "S2": {"Vzz_1e21_V_per_m2": 16.9, "asymmetry": 0.76, "isotope": "33S", "quadrupole_coupling_size_MHz": 28.3, "highest_NQR_line_MHz": 15.5}, "S3": {"Vzz_1e21_V_per_m2": 17.2, "asymmetry": 0.36, "isotope": "33S", "quadrupole_coupling_size_MHz": 28.9, "highest_NQR_line_MHz": 14.7}}}, "ground_state": {"method": "r²SCAN+rVV10", "program": "dft", "energy_above_hull_meV_per_atom": 9, "magnetic_order": "antiferromagnetic"}, "notes_on_the_results": {"notes": ["By Löwdin's projections, Mn's d orbitals hold 5.33 electrons, and dxy + dx²−y² − (dxz + dyz)/2 − dz² is +0.21, with z along the axis of Vzz. These counts move charge from anions to cations, so they compare only between sites with like neighbours, and to about 0.03 electron. A positive imbalance makes Vzz more positive, but uneven p orbitals, which aren't counted, often outweigh it.", "The remaining notes are on the crystal's structure and ground state.", "Calculated moments can open a gap as narrow as this crystal's in one that is really a metal, as r²SCAN's do in TaSe₂, though a real gap may also be wider."]}, "run_times": {"this_property": ["r²SCAN+rVV10 single point with electric field gradients (20 atoms, 240 k-points, spin-polarised): 91 s on 16 vCPUs (Intel Xeon).", "r²SCAN+rVV10 single point (20 atoms, 240 k-points, spin-polarised): 95 s on 16 vCPUs (Intel Xeon).", "Together these used 50 vCPU-minutes."]}}